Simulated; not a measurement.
{"formula": "Ba2PtAu3Ge4", "space_group": "P-4m2", "property": "orbital make-up of the electronic states", "method": {"name": "r²SCAN, with Löwdin's projections of the states", "program": "our DFT code", "known_error": "In our tests on 61 crystals, our DFT code and VASP agreed within 0.05 eV on a centre and 1 point on a share nine times in ten, but another choice of orbitals often changes a share by 10 to 60% of itself, and typically moves a centre by 0.1 eV, or by 0.3 for an early metal's d and 0.7 for a metal's p."}, "notes": ["Our DFT code projects the states on free atoms' orbitals, made orthogonal by Löwdin's method, and our own script averages over energy, so counts and shares are approximate.", "A shell's centre is the mean energy of the middle 80% of its filled states, over all its element's atoms, and its marks are the means around their 10% and 90% points. Its count includes its share of the bonds, so a formally empty shell has one too.", "Energies are from the Fermi level, and states are counted down to −12 eV, or −17 for Ba 5p, Ge 4s and Ge 4p. A shell may have gaps between its marks, so its centre is a mean and needn't be a level. Weight in a distant band can pull a mark far out, and the centre too.", "Densities of states are of both spins, and are converged to about 5%, except beside narrow peaks and in dips. Those at the Fermi level are averaged over about 0.1 eV, so beside a steep edge they take in its tail.", "The rest of the states lies in shells that aren't named, such as most elements' outer s, or in no orbital, as between the atoms. Most metals' empty p shells aren't projected on, so their neighbours' counts and shares take in part of that weight.", "The empty d shell of Ba is projected on for the shares, and not for the counts.", "The d shell of Ba is wide enough to take in part of the neighbours' states, so its weight at the Fermi level can be too high.", "These states are calculated without spin–orbit coupling, which would split Au 5d, Ba 5p and Pt 5d."], "values": {"filled_shells": {"Ba 5p": {"electrons_per_atom": 6.0, "centre_eV": -13.44, "lower_mark_eV": -13.6, "upper_mark_eV": -12.2}, "Pt 5d": {"electrons_per_atom": 9.1, "centre_eV": -3.19, "lower_mark_eV": -4.8, "upper_mark_eV": -1.5}, "Au 5d": {"electrons_per_atom": 9.6, "centre_eV": -5.09, "lower_mark_eV": -6.1, "upper_mark_eV": -3.5}, "Ge 4s": {"electrons_per_atom": 1.7, "centre_eV": -8.46, "lower_mark_eV": -10.4, "upper_mark_eV": -2.4}, "Ge 4p": {"electrons_per_atom": 3.1, "centre_eV": -3.17, "lower_mark_eV": -6.7, "upper_mark_eV": -0.5}}, "states_at_the_fermi_level_per_eV_per_atom": 0.49, "mean_states_per_eV_per_atom_in_ranges_from_the_fermi_level": {"−1.5 to 0 eV": 0.49, "−0.3 to 0 eV": 0.48, "0 to 0.3 eV": 0.44, "0 to 1.5 eV": 0.36}, "shares_at_the_fermi_level_percent": {"Ge 4p": 45, "Ba 5d": 22, "Pt 5d": 9, "Au 5d": 9, "Ge 4s": 6, "the rest": 10}, "states_at_the_fermi_level_per_eV_per_atom_of_its_element": {"Ba 5d": 0.52, "Pt 5d": 0.44, "Au 5d": 0.14, "Ge 4s": 0.073, "Ge 4p": 0.55}}, "structure": {"cell": {"a": 4.623, "c": 10.472}, "sites": [["Ba", "2g", 0, 0.5, 0.25], ["Pt", "1a", 0, 0, 0], ["Au", "1b", 0.5, 0.5, 0], ["Au", "2g", 0, 0.5, 0.6255], ["Ge", "1c", 0.5, 0.5, 0.5], ["Ge", "1d", 0, 0, 0.5], ["Ge", "2g", 0, 0.5, 0.8851]], "relaxed_in": "r²SCAN", "starting_structure": "a calculated one from the Alexandria database"}, "ground_state": {"method": "r²SCAN", "program": "our DFT code", "energy_above_hull_meV_per_atom": 55, "magnetic_order": "none"}, "notes_on_the_results": {"notes": ["Within 1.5 eV of the Fermi level the density of states, per eV and atom and averaged over about 0.1 eV, is highest (0.61) at −1.35 eV. It stays above half of that from −2.48 to +0.72 eV, which reaches beyond those 1.5 eV. Within 1.5 eV of the Fermi level it is lowest (0.24) at +1.00 eV."]}, "run_times": {"this_property": ["Our DFT code, r²SCAN single point with density of states, 2 runs (10 atoms, 256 k-points, 1,372-point k-mesh for the density of states): 37 to 45 s each on 16 vCPUs (AMD EPYC).", "Of these, the runs added for the analysis of the shells (methods run: r²SCAN) used 9.9 vCPU-minutes.", "Of these, the runs added for the analysis of the Fermi level (methods run: r²SCAN) used 12 vCPU-minutes.", "A calculation may also rest on runs that weren't added for it."]}}